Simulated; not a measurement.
{"formula": "Rb2SeI2Cl4", "space_group": "I4/m", "property": "point defect", "of": {"defect": "Rb vacancy"}, "method": {"name": "r²SCAN+rVV10 supercell at one k-point, searched from several starting structures in PBEsol, corrected for its size, and set against HSE06's band edges", "program": "VASP 6.6.1, with our DFT code for the band edges and the permittivity, and pydefect 0.10.1 for the correction"}, "notes": ["Charges from +1 to −1 were calculated, in a supercell of 54 atoms whose images lie 12.6 Å apart. There, at one mean-value k-point, away from Γ, VASP relaxed six defect structures with PBEsol, and then, with r²SCAN+rVV10, the best at each charge that the defect held. A relaxation stops, often at its first step in the second functional, once it is predicted to gain under 4 meV more in the first or 8 meV in the second, and that gain is counted. One that runs out of steps may have up to 50 meV left. The size correction (after Kumagai and Oba) uses a static permittivity of 8.0 to 11.1 by axis.", "The remaining notes are on the crystal's structure and ground state.", "The gap of a halide in r²SCAN+rVV10 is typically 25 to 35% too narrow, by our tests.", "With spin–orbit coupling a gap in r²SCAN+rVV10 is usually too narrow, so it needn't be nearer the real one than the gap without."], "caution": "Some of these results are doubtful; see the notes after them.", "structure": {"cell": {"a": 7.555, "c": 10.117}, "sites": [["Rb", "4d", 0, 0.5, 0.25], ["Se", "2a", 0, 0, 0], ["I", "4e", 0, 0, 0.2762], ["Cl", "8h", 0.2048, 0.2466, 0]], "relaxed_in": "r²SCAN+rVV10", "starting_structure": "a calculated one, made by putting other elements into a structure from the Materials Project or the Crystallography Open Database and relaxing it with the learned potential PET-OMat"}, "values": {"stable_charges": null, "transition_levels": null, "formation_energy_with_fermi_level_at_valence_band_top_eV": null, "formation_energy_with_fermi_level_in_mid_gap_eV": null}, "ground_state": {"method": "r²SCAN+rVV10", "program": "our DFT code", "energy_above_hull_meV_per_atom": 37, "magnetic_order": "none"}, "notes_on_the_results": {"notes": ["The band edges are HSE06's, by our DFT code, 2.0 eV apart. Aligned by the mean electrostatic potential, HSE06's valence-band top lies 0.18 eV below r²SCAN+rVV10's, and its conduction-band bottom 0.20 eV above r²SCAN+rVV10's, whose gap is 1.62 eV with the supercell's settings. These values leave out spin–orbit coupling, which narrows the ground state's gap by 0.18 eV. Unless it is said below, a deep level stays put while those edges move, so its depth changes by that edge's shift.", "The defect's levels aren't settled, since at a charge of +1 the whole cell rearranged. Started from the same rearrangement, the perfect supercell gains nothing that matters in PBEsol, so the rearrangement is the defect's own, and reaches too far for this cell.", "The study goes on without counting those runs of the defect, so none of the numbers below is settled. That leaves no calculated state at a charge of +1, though one there may be stable. It may lie far lower, so any formation energy below may be far too high, and any charge beyond those that were calculated is a guess. As the Fermi level rises through the gap, the defect's charge goes from 0 to −1. (0/−1) lies 0.67 eV above the valence-band top and 1.33 eV below the conduction-band bottom: its hole traps itself on a single I (one with 3 Rb and 1 Se neighbours). That comes from the closed shell's own orbital, counted from the band edge, which avoids the self-interaction that spreads such a carrier. This level moves with that edge, so HSE06's shift is no part of its depth.", "At a charge of −1, its 8 nearest Cl (at first 3.53 to 3.85 Å away) move about 0.1 Å outwards, and its 4 nearest I (at first 3.79 Å away) move about 0.1 Å inwards. At a charge of 0 the defect has the trapped hole. 66% of its orbital is on one I, with 17% on one Cl nearby. The I's bond to Se, of 2.77 Å, lengthens by 0.16 Å, and its 3 bonds to Rb, of 3.76 to 3.97 Å, lengthen by between 0.15 and 0.25 Å. Another bond of 2.82 Å, between one I and one Se, shortens by 0.16 Å. Farther out, one Cl at 3.74 Å moves most, by 0.62 Å.", "Formation energy, not settled: 0.74 eV with the Fermi level in mid-gap (1.07 eV at the valence-band top and −0.26 eV at the conduction-band bottom), with a chemical potential, counted from the element at 0 K, of −3.68 eV for Rb, in equilibrium with solid RbCl from the Materials Project, solid SeI₃ from OQMD and solid Rb₂SeCl₆ from the Materials Project. By these energies the crystal can't form from Cl₂ and I₂ at 1000 K and 1 bar (−1.20 eV for Cl and −1.06 eV for I), so, of the growths that its competing phases allow, the one that needs the least of those gases is taken, whether or not it is the best. Where the energy is below zero, the defect would form until it had moved the Fermi level. These energies put the crystal 37 meV per atom above its competing phases of other formulas, so it is taken as level with them, which narrows the chemical potentials' range or fixes them.", "At a charge of 0 the defect can capture an electron from the conduction-band bottom, which frees 1.33 eV. Its luminescence isn't settled, since its levels aren't, so these numbers are only for information. The atoms then move, by 9.5 amu^½ Å in mass-weighted distance, and give 0.76 eV to phonons, so the emission peaks at 0.57 eV. Of that relaxation, 0.21 eV is the correction for the cell's size, mostly for the ions' polarisation beyond it. The motion and its forces are only those within the cell. By the forces that set off that motion, the phonons' mean energy is 20 meV, and so the Huang–Rhys factor is 38. That makes the band 0.29 eV wide at half its height in the cold, and 0.48 eV at 300 K. The two states' parabolas cross 0.11 eV up, which is the classical barrier to capture without light. Any error in HSE06's gap passes into these energies.", "At a charge of +1 at least one starting structure didn't settle, or rearranged the whole cell, and is left out.", "These further numbers aren't settled. A state at a charge of +1 isn't counted, since the whole cell rearranged. If it is counted, then by r²SCAN+rVV10's own states, at +1 and −1, without the trapped one, (+1/−1) lies 0.32 eV above the valence-band top."], "on_the_method": {"known_error": "This sort of defect wasn't checked systematically, but donors' levels deeper than 0.1 eV were 0.4 eV from measured ones on average, and anion vacancies' 0.6 eV; formation energies were 0.5 eV off for Schottky and Frenkel pairs, nearly all in halides, and a like calculation of neutral oxygen vacancies was 0.8 eV off."}}, "run_times": {"this_property": ["Our DFT code, r²SCAN single point, 2 runs (9 atoms): 6 s (3×3×3 k-mesh) and 9 s (5×5×5 k-mesh) on 4 vCPUs (Intel Xeon).", "Our DFT code, r²SCAN single point with band energies, 3 runs (9 atoms): from 11 s (3×3×3 k-mesh, bands at 46 k-points) to 15 s (4×4×4 k-mesh, bands at 4 k-points) on 4 vCPUs (Intel Xeon), summing to 37 s.", "Our DFT code, HSE06 single point with band energies (9 atoms, 3×3×3 k-mesh, bands at 4 k-points): 43 s on 16 vCPUs (Intel Xeon).", "Our DFT code, r²SCAN DFPT Γ-point phonons, permittivity and Born charges with their ground state (9 atoms, 4×4×4 k-mesh, 6×6×6 k-mesh for the density and further k-points of its own for the field's response): 74 s on 16 vCPUs (Intel Xeon).", "pydefect, finite-size charge corrections, 16 runs: 2 to 4 s each on 4 vCPUs (AMD EPYC), summing to 38 s.", "Its runs, timed or not, include those on the perfect crystal, and any on an element, but not those behind its hull of competing phases."]}}